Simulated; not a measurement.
{"formula": "Mg5Zn3", "space_group": "C2/m", "property": "electric field gradients and quadrupole couplings", "method": {"name": "r²SCAN", "program": "dft", "known_error": "In our tests on 74 crystals, 83 quadrupole couplings of various elements lay typically 10% from the measured ones, and within 25% four times in five, though small ones can be far off."}, "caution": "Some of these results are doubtful; see the notes after them.", "values": {"sites": null}, "structure": {"cell": {"a": 5.352, "b": 15.025, "c": 7.967, "beta": 108.67}, "sites": [["Mg", "4i", 0.25, 0, 0.4996], ["Mg", "8j", 0.1043, 0.3203, 0.7017], ["Mg", "8j", 0.1778, 0.1008, 0.8588], ["Zn", "4g", 0, 0.2505, 0], ["Zn", "4h", 0, 0.1639, 0.5], ["Zn", "4i", 0.3442, 0, 0.1724]], "relaxed_in": "r²SCAN", "starting_structure": "a calculated one from the Alexandria database"}, "ground_state": {"method": "r²SCAN", "program": "dft", "energy_above_hull_meV_per_atom": 45, "magnetic_order": "none"}, "notes_on_the_results": {"notes": ["The gradients are for atoms at rest. Vzz is the tensor's principal value of largest size, in 10²¹ V/m², and η its asymmetry. C_Q is the size of eQVzz/h, for ⁶⁷Zn, which has spin 5/2 and Q = +122 mb (Stone, IAEA, INDC(NDS)-0833, 2021). A site's number counts its element's sites in the structure's order. None is given as a value, since a gradient at Zn didn't settle.", "The gradient at Zn1 didn't settle, since its Vzz of about −1.26 changes by 0.44 on a coarser mesh of k-points.", "At Zn2, Vzz = +1.41 at 62° to its shortest bond (to Mg) and η = 0.87, so ⁶⁷Zn has C_Q = 4.16 MHz and its highest NQR line at 1.12 MHz. A coarser mesh of k-points changes it by 11%.", "At Zn3, Vzz = +1.24 at 57° to its shortest bond (to Mg) and η = 0.93, so ⁶⁷Zn has C_Q = 3.65 MHz and its highest NQR line at 0.974 MHz. A coarser mesh of k-points changes it by 12%.", "Vzz at other sites: Mg1 −0.46, Mg2 +0.32 (with η = 0.91, so of unsure sign), Mg3 +0.32 (with η = 0.95, so of unsure sign).", "At another element's site that isn't called unsure, a coarser mesh of k-points may change the gradient by up to a quarter, or by 0.04 × 10²¹ V/m² where it is small.", "The remaining notes are on the crystal's structure and ground state.", "Another structure of this formula, one built by analogy with a form of Mg₅Hg₃, in space group P6_3/mcm, lies 13 meV per atom below the crystal."]}, "run_times": {"this_property": ["r²SCAN single point with electric field gradients, 2 runs (16 atoms): 33 s (648 k-points) and 34 s (324 k-points) on 16 vCPUs (Intel Xeon)."]}}